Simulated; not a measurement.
{"formula": "WS2", "space_group": "R3m", "property": "Seebeck coefficient against doping and temperature", "of": {"carriers": "holes"}, "method": {"name": "Boltzmann equation at a constant relaxation time, on r²SCAN's bands with spin–orbit coupling and without rVV10", "program": "The DFT code and BoltzTraP2 26.3.1", "known_error": "In our only tests with gaps over 1 eV in r²SCAN, on three oxides and TiCoSb, whose gaps reach 2.2 eV, it fell short of all 14 measured coefficients, typically by a third."}, "notes": ["BoltzTraP2 interpolated the bands from 369 k-points that symmetry leaves distinct, and misses further points near the edges by about 1 meV.", "Each mass is that of one parabolic band with as many holes and the same conductivity or Seebeck coefficient. Those are of the holes alone, and count the undoped crystal's own among them.", "The values without an axis are for grains of all orientations side by side.", "While one sign of carrier conducts, the coefficient depends on how the relaxation time changes with energy, and not on its length. The second set of values has scattering in proportion to the density of states, which in doped crystals missed measurements by more, nearly always falling short, and sometimes had the wrong sign.", "Doping only moves the Fermi level in the static crystal's bands, which is crude at 10²¹ per cm³. Phonon drag and polarons are left out, and whether the crystal can be so doped or so heated isn't calculated.", "The remaining notes are on the crystal's structure and ground state.", "The gap in r²SCAN+rVV10 is typically 20 to 30% too narrow, by our tests.", "With spin–orbit coupling a gap in r²SCAN+rVV10 is usually too narrow, so it needn't be nearer the real one than the gap without."], "caution": "Some of these results are doubtful; see the notes after them.", "structure": {"cell": {"a": 3.172, "c": 18.713}, "sites": [["W", "3a", 0, 0, 0], ["S", "3a", 0, 0, 0.2499], ["S", "3a", 0, 0, 0.4168]], "relaxed_in": "r²SCAN+rVV10", "starting_structure": "a measured one from the Crystallography Open Database"}, "values": {"net_doping_per_cm3": [1e+18, 1e+19, 1e+20, 1e+21], "seebeck_coefficient_microvolt_per_K": {"300 K": [440, 247, 88, 32], "600 K": [531, 334, 153, 60], "900 K": [545, 390, 202, 85]}, "seebeck_coefficient_with_scattering_by_density_of_states_microvolt_per_K": {"300 K": [391, 202, 60, -12], "600 K": [482, 287, 113, 4], "900 K": [521, 336, 151, 18]}, "seebeck_coefficient_by_axis_microvolt_per_K": {"a": {"300 K": [440, 247, 88, 35], "600 K": [531, 335, 153, 64], "900 K": [546, 391, 204, 90]}, "c": {"300 K": [440, 246, 88, 24], "600 K": [530, 334, 152, 48], "900 K": [544, 387, 199, 71]}}, "conductivity_over_relaxation_time_1e18_per_ohm_m_s": {"300 K": [0.042, 0.42, 4.1, 36], "600 K": [0.041, 0.41, 4.0, 36], "900 K": [0.042, 0.4, 3.9, 36]}, "conductivity_over_relaxation_time_by_axis_1e18_per_ohm_m_s": {"a": {"300 K": [0.044, 0.44, 4.3, 39], "600 K": [0.043, 0.43, 4.2, 39], "900 K": [0.044, 0.42, 4.2, 39]}, "c": {"300 K": [0.038, 0.38, 3.7, 31], "600 K": [0.037, 0.37, 3.6, 30], "900 K": [0.037, 0.36, 3.5, 29]}}, "undoped_seebeck_coefficient_microvolt_per_K": {"600 K": -106, "900 K": -85}, "undoped_seebeck_coefficient_with_scattering_by_density_of_states_microvolt_per_K": {"600 K": 413, "900 K": 362}, "undoped_seebeck_coefficient_by_axis_microvolt_per_K": {"a": {"600 K": -98, "900 K": -94}, "c": {"600 K": -124, "900 K": -63}}, "undoped_conductivity_over_relaxation_time_1e18_per_ohm_m_s": {"600 K": 0.00023, "900 K": 0.013}, "undoped_conductivity_over_relaxation_time_by_axis_1e18_per_ohm_m_s": {"a": {"600 K": 0.00024, "900 K": 0.014}, "c": {"600 K": 0.00021, "900 K": 0.011}}, "undoped_carriers_of_each_sign_per_cm3": {"600 K": 2600000000000000.0, "900 K": 1.6e+17}, "fermi_level_below_the_valence_band_top_eV": {"300 K": [-0.07, 0.0, 0.11, 0.49], "600 K": [-0.19, -0.07, 0.09, 0.47], "900 K": [-0.33, -0.15, 0.06, 0.45]}, "conductivity_mass_in_electron_masses": {"300 K": [0.67, 0.67, 0.69, 0.78], "600 K": [0.69, 0.69, 0.7, 0.78], "900 K": [0.7, 0.7, 0.72, 0.79]}, "seebeck_mass_in_electron_masses": {"300 K": [0.66, 0.66, 0.67, 1.1], "600 K": [0.67, 0.67, 0.68, 1.0], "900 K": [0.69, 0.69, 0.7, 1.0]}, "highest_power_factor_over_relaxation_time_1e10_W_per_m_K2_s": {"300 K": 3.7, "600 K": 13, "900 K": 26}, "doping_at_that_power_factor_per_cm3": {"300 K": 1e+21, "600 K": 1e+21, "900 K": 1e+21}, "seebeck_coefficient_at_that_power_factor_microvolt_per_K": {"300 K": 32, "600 K": 60, "900 K": 85}, "with_a_coefficient_of_at_least_100_microvolt_per_K": {"highest_power_factor_over_relaxation_time_1e10_W_per_m_K2_s": {"300 K": 3.4, "600 K": 9.6, "900 K": 22}, "doping_at_that_power_factor_per_cm3": {"300 K": 5e+19, "600 K": 1e+20, "900 K": 6e+20}, "seebeck_coefficient_at_that_power_factor_microvolt_per_K": {"300 K": 130, "600 K": 130, "900 K": 100}}, "gap_of_these_bands_eV": 1.04}, "ground_state": {"method": "r²SCAN+rVV10", "program": "dft", "energy_above_hull_meV_per_atom": 0, "magnetic_order": "none"}, "notes_on_the_results": {"notes": ["The undoped crystal's own electrons and holes change the coefficient by 10 μV/K or more up to 10¹⁸ per cm³ at 900 K, and the second set's often at heavier doping and lower temperature too. Those values hang on the gap, and on giving electrons and holes the same relaxation time. r²SCAN usually makes a gap too narrow. HSE06 gives these bands a gap of 1.45 eV.", "The bands have a gap of 1.04 eV, against a gap of 1.18 eV without spin–orbit coupling.", "Within 0.3 eV of their top, the valence bands have maxima at the zone-boundary point k = (0, 0, 1.5) (one valley). Here k is in the reciprocal axes of the conventional cell. Valleys with a barrier of under 15 meV between them count as one.", "The undoped values hang on the gap, and the coefficient above all on the assumption that electrons and holes have the same relaxation time. At 600 and 900 K the two sets disagree even in its sign, so the bands alone don't settle it. At 600 K they hold only for a perfect crystal, since a real one's defects can outnumber so few carriers. At 600 K the coefficient can be tens of μV/K off, since the sums count no state over 18 kT from the Fermi level. At 300 K the gap is too wide for the sums to give them.", "The highest power factor is sought among the dopings of 10¹⁷ to 10²¹ per cm³ that give the coefficient the carriers' own sign, and leave the Fermi level within 0.5 eV of the gap. At 300, 600 and 900 K it is still rising at one of those limits. At 300, 600 and 900 K its coefficient is under 100 μV/K in size, so the carriers' own conduction of heat would leave a poor thermoelectric."]}, "run_times": {"this_property": ["r²SCAN single point, 2 runs (3 atoms): 3 s (196 k-points) and 4 s (722 k-points) on 4 vCPUs (AMD EPYC).", "r²SCAN single point with band energies, 2 runs (3 atoms, 196 k-points): 2 s (bands at 37 k-points) and 8 s (bands at 151 k-points) on 4 vCPUs (AMD EPYC).", "r²SCAN+SOC single point with band energies, 3 runs (3 atoms, 196 k-points): from 22 s (bands at 80 k-points) to 31 s (bands at 198 k-points) on 4 vCPUs (AMD EPYC), summing to 82 s.", "BoltzTraP2, band interpolation and Boltzmann transport (3 atoms, 6 bands, 369 irreducible k-points): 9 s on 4 vCPUs (Intel Xeon).", "BoltzTraP2, band interpolation and search for valleys (3 atoms, 6 bands, 369 irreducible k-points): 6 s on 4 vCPUs (Intel Xeon).", "Together these used 7.6 vCPU-minutes."]}}